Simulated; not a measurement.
{"formula": "TiNi12Al3", "space_group": "P4/mmm", "property": "magnetocrystalline anisotropy and orbital moments", "method": {"name": "r²SCAN with spin–orbit coupling, in the projected form, by second variation, summed by tetrahedra, without the spins' canting", "program": "dft", "known_error": "On 20 ferromagnetic metals in our tests, given their measured structures and orders, it had the measured easy direction for 16 and the anisotropy constant within a factor of two for 10, but another order can reverse its sign. r²SCAN has no unique form for spins that can tilt. On 60 random magnets with small cells, in the DFT code but with smearing, older PAW data and coarser k-meshes, the spin–orbit part in its multicollinear form, which we trust less, differed from the projected form's by a median of 21%, and had the other sign for 6."}, "notes": ["These values belong to the calculated collinear order, which may well not be the real one, and another order would have others.", "The anisotropy is for 0 K, and includes the dipolar energy. We haven't tested the orbital moments against measurements.", "An element's sites are numbered as they come in the structure."], "caution": "The crystal's structure or ground state is in some doubt; see the notes after the results.", "values": {"anisotropy_constant_MJ_per_m3": -0.071, "anisotropy_energy_meV_per_magnetic_atom": -0.0071, "easy_plane_at_right_angles_to": "c", "direction_is_clear_of_the_k_point_error": true, "spin_magnetisation_T": 0.17, "orbital_moments_μB": {"spins along c": {"Ni1": 0.004, "Ni2": 0.019, "Ni3": 0.015, "Ni4": 0.012, "Ni5": 0.021}, "spins along a": {"Ni1": 0.004, "Ni2": 0.022, "Ni3": 0.022, "Ni4": 0.01, "Ni5": 0.019}}}, "structure": {"cell": {"a": 3.544, "c": 14.081}, "sites": [["Ti", "1a", 0, 0, 0], ["Ni", "1c", 0.5, 0.5, 0], ["Ni", "1d", 0.5, 0.5, 0.5], ["Ni", "2h", 0.5, 0.5, 0.2514], ["Ni", "4i", 0, 0.5, 0.1272], ["Ni", "4i", 0, 0.5, 0.3756], ["Al", "1b", 0, 0, 0.5], ["Al", "2g", 0, 0, 0.2523]], "relaxed_in": "r²SCAN", "starting_structure": "a calculated one, made by putting other elements into a structure from the Materials Project or the Crystallography Open Database and relaxing it with the learned potential PET-OMat"}, "ground_state": {"method": "r²SCAN", "program": "dft", "energy_above_hull_meV_per_atom": 0, "magnetic_order": "ferromagnetic", "kind_of_order_is_decided_in_this_method": false}, "notes_on_the_results": {"notes": ["Spin–orbit coupling is added to the collinear state by second variation. In r²SCAN the spin moments within atomic spheres are Ti −0.11, Ni1 0.08, Ni2 0.37, Ni3 0.32, Ni4 0.19, Ni5 0.35, Al1 −0.03 μB.", "The spins lie in the plane at right angles to c. Along c they cost 0.0071 meV per magnetic atom more, so K = −0.071 MJ/m³, to within about 0.024 from the k-points and how they are summed.", "In meV per magnetic atom, the energy along a less that along c is made of −0.0021 from spin–orbit coupling in second variation with smearing, −0.0049 from removing the smearing and −0.0002 from the dipolar fields between the atoms (without a sample's shape). Half the change in each element's spin–orbit energy is Ti +0.0002, Ni −0.0023, Al −0.0001. That splits what two elements cause together equally between them, and would add up to the first part if second order were exact. The shares leave out what removing the smearing adds, so they are at best a rough guide to which element causes the anisotropy.", "Orbital moments are means over a site's atoms, projected on orthogonalised (Löwdin) atomic orbitals, in second variation, and positive where parallel to the atom's spin.", "The anisotropy field 2|K|/M would be 1.07 T, but no field, magnetic hardness or energy product is given as a value where μ₀M is under 0.2 T.", "The dipolar part is summed over the spin density of the run without spin–orbit coupling. It leaves out each atom's field on itself, taking an atom to be all the points that lie nearest to it.", "In its projected form, r²SCAN sees the spin density only along the direction that is being tested, so a tilt of the spins away from that direction has no exchange field. Symmetry lets the spins cant when they lie along some of these directions. The projected form leaves out the energy of that canting, which can exceed the whole anisotropy, and reverse its sign.", "The finest k-mesh has 2,904 points. The directions' energies are summed on it by tetrahedra, which have no smearing but converge more slowly with the k-mesh. The density, the spin and orbital moments and the elements' shares have a Gaussian smearing of 0.1 eV. The PAW data and the cutoff, of 528 eV, are the defaults of the DFT code.", "The remaining notes are on the crystal's structure and ground state.", "The magnetic order is undecided, since the lowest states are too close to rank with confidence. DFT often gives a metal weak moments that the real one lacks, so this one's may not be real."]}, "run_times": {"this_property": ["r²SCAN single point (16 atoms, 363 k-points, spin-polarised): 40 s on 8 vCPUs (Intel Xeon).", "NumPy and SciPy, dipolar sum over the spin density: 8 s on 8 vCPUs (Intel Xeon).", "r²SCAN single point with force-theorem magnetic anisotropy, continued from the converged state (16 atoms, 363 k-points, 2,904-point k-mesh for the non-self-consistent bands, spin-polarised): 7.8 min on 8 vCPUs (Intel Xeon).", "Together these used 69 vCPU-minutes."]}}